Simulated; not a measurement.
{"formula": "SrCa(CO3)2", "space_group": "C2/c", "property": "band gap", "method": {"name": "HSE06, without phonons or spin–orbit coupling, but for the values that name the coupling", "program": "dft"}, "notes": ["HSE06's band edges were sought on its k-mesh, at points where the ground state's bands lie at or near their edges, and where its own levels pointed to a narrower gap. So a place that symmetry doesn't fix is usually taken from those bands, and is only rough.", "Coordinates of k are in the reciprocal axes of the conventional cell."], "caution": "The crystal's structure or ground state is in some doubt; see the notes after the results.", "structure": {"cell": {"a": 8.315, "b": 9.761, "c": 6.556, "beta": 109.87}, "sites": [["Sr", "4e", 0, 0.1485, 0.25], ["Ca", "4e", 0, 0.5958, 0.25], ["C", "8f", 0.2478, 0.1191, 0.7192], ["O", "8f", 0.1062, 0.3807, 0.1269], ["O", "8f", 0.1638, 0.2308, 0.6614], ["O", "8f", 0.1934, 0.0073, 0.6145]], "relaxed_in": "r²SCAN", "starting_structure": "a calculated one from the Alexandria database"}, "values": {"band_gap_eV": 6.75, "gap_type": "indirect", "valence_top_at": "zone-boundary point k = (0, 1, 0)", "conduction_bottom_at": "near k = (0.48, 0, −0.42)", "least_direct_gap_eV": 6.84, "least_direct_gap_at": "near k = (0.53, 0, −0.49)", "band_gap_with_spin_orbit_eV": 6.75}, "ground_state": {"method": "r²SCAN", "program": "dft", "energy_above_hull_meV_per_atom": 15, "band_gap_eV": 5.43, "magnetic_order": "none"}, "notes_on_the_results": {"notes": ["Spin–orbit coupling doesn't change the gap in r²SCAN on this structure, and so is taken not to change HSE06's.", "The remaining notes are on the crystal's structure and ground state.", "Another structure of this formula, one from the Materials Project in space group Pmc2_1, lies 13 meV per atom below the crystal."], "on_the_method": {"known_error": "In our tests on 19 crystals other than halides to which it gave over 6 eV, HSE06 missed the measured gap, mostly an edge of absorption, by 0.65 eV on average, and was usually too narrow."}}, "run_times": {"this_property": ["HSE06 single point with band energies (20 atoms, 3×3×3 k-mesh, bands at 7 k-points): 26 s on 16 vCPUs (AMD EPYC).", "r²SCAN+SOC single point with band energies (20 atoms, 45 k-points, with a search for the band edges over many further k-points): 23 s on 16 vCPUs (AMD EPYC).", "Together these used 13 vCPU-minutes.", "Of these, the runs added for a study of the band edges with spin–orbit coupling (methods run: r²SCAN+SOC) used 6.1 vCPU-minutes.", "A calculation may also rest on runs that weren't added for it."]}}